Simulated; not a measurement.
{"formula": "EuRu2As2", "space_group": "I4/mmm", "property": "Mössbauer parameters", "of": {"nucleus": "99Ru"}, "method": {"name": "r²SCAN", "program": "dft", "known_error": "In our tests its isomer shifts missed 11 measured ones by 0.06 mm/s on average, of a range of 1.9."}, "notes": ["The parameters are for atoms at rest. Velocities are for the γ ray of 89.4 keV. The coupling is eQVzz, for the excited level's tabulated quadrupole moment Q of +231 mb (Stone, IAEA, INDC(NDS)-0833, 2021).", "The hyperfine field rests on the calculated magnetic order, leaves out its orbital and dipolar parts, which can be as large, and isn't given as a value. In our tests on two oxides, with parallel spins, it was 0.9 and 2.9 times the measured one.", "The isomer shift is against Ru metal, from the density at the nucleus by a straight line that is fitted to the measured shifts of 11 sites. Four of those are complex ions, which we calculated in salts of our own choice. We haven't compared this nucleus's calculated couplings with measured ones.", "Spin–orbit coupling is left out, which can move the gradients at and beside Eu. In our tests it moved some heavy elements' by next to nothing, and Bi's in Bi₂Se₃ by over half.", "The gradients are those of the magnetic state, whose order, uneven filling of the orbitals or slight distortion can give a site a gradient or an asymmetry that the structure's symmetry forbids.", "The remaining notes are on the crystal's structure and ground state.", "r²SCAN puts Eu's filled 4f levels too high, which narrows the gap of a compound of divalent Eu or closes it, and its volume can be 5% too small.", "r²SCAN can choose the wrong magnetic order in a metal."], "values": {"sites": {"Ru": {"isomer_shift_mm_per_s": -0.57, "quadrupole_coupling_mm_per_s": 0.2, "Vzz_1e21_V_per_m2": 2.53, "asymmetry": 0, "Vzz_axis": "along c", "contact_hyperfine_field_T": null}}}, "structure": {"cell": {"a": 4.172, "c": 10.804}, "sites": [["Eu", "2a", 0, 0, 0], ["Ru", "4d", 0, 0.5, 0.25], ["As", "4e", 0, 0, 0.3627]], "relaxed_in": "r²SCAN", "starting_structure": "a calculated one from the Materials Project"}, "ground_state": {"method": "r²SCAN", "program": "dft", "energy_above_hull_meV_per_atom": 0, "magnetic_order": "ferromagnetic"}, "notes_on_the_results": {"notes": ["At Ru the calculation gives a contact hyperfine field of −3.5 T, counted as positive along the crystal's net spin moment.", "By Löwdin's projections, Ru's d orbitals hold 7.53 electrons, and dxy + dx²−y² − (dxz + dyz)/2 − dz² is −0.20, with z along the axis of Vzz. These counts move charge from anions to cations, so they compare only between sites with like neighbours, and to about 0.03 electron. A positive imbalance makes Vzz more positive, but uneven p orbitals, which aren't counted, often outweigh it."]}, "run_times": {"this_property": ["r²SCAN single point with electric field gradients (5 atoms, 4,608 k-points, spin-polarised): 46 s on 16 vCPUs (AMD EPYC).", "r²SCAN single point with electric field gradients (5 atoms, 1,944 k-points, spin-polarised): 72 s on 4 vCPUs (AMD EPYC).", "r²SCAN single point (5 atoms, 1,152 k-points, spin-polarised): 50 s on 4 vCPUs (AMD EPYC).", "Together these used 20 vCPU-minutes."]}}